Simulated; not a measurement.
{"formula": "Na2CdTiO4", "space_group": "I-4", "property": "effective masses", "method": {"name": "r²SCAN without spin–orbit coupling or phonons, as the bare bands' conductivity masses, averaged over each edge's carriers at 300 K", "program": "The DFT code and BoltzTraP2 26.3.1", "known_error": "We have no test on bands as narrow as its holes', whose masses depend strongly on the functional, and whose real carriers often hop as small polarons, while in our tests the electrons' masses of 12 semiconductors were 8% off HSE06's."}, "notes": ["A carrier's mass is the harmonic mean over directions.", "The distance to the next band is the least at one k-point, among the states within 0.1 eV of the edge.", "Coordinates of k are in the reciprocal axes of the conventional cell.", "The remaining notes are on the crystal's structure and ground state.", "In a wide-gap oxide of Ti, V, Nb, Ta, Mo or W, the gap in r²SCAN is typically 0 to 15% below the measured edge of absorption, by our tests."], "structure": {"cell": {"a": 5.097, "c": 9.227}, "sites": [["Na", "2a", 0, 0, 0], ["Na", "2c", 0, 0.5, 0.25], ["Cd", "2b", 0, 0, 0.5], ["Ti", "2d", 0, 0.5, 0.75], ["O", "8g", 0.2005, 0.2823, 0.6386]], "relaxed_in": "r²SCAN", "starting_structure": "a calculated one from the Alexandria database"}, "values": {"electron_mass_mₑ": 0.66, "electron_masses_by_direction_mₑ": {"in the ab plane": 0.67, "along c": 0.64}, "electron_density_of_states_mass_mₑ": 0.66, "effective_density_of_conduction_states_at_300_K_per_cm3": 1.3e+19, "conduction_bottom_at": "Γ", "distance_to_the_next_conduction_band_eV": 2.02, "hole_mass_mₑ": 4.9, "hole_masses_by_direction_mₑ": {"in the ab plane": 4.3, "along c": 6.9}, "hole_density_of_states_mass_mₑ": 8.5, "effective_density_of_valence_states_at_300_K_per_cm3": 6.2e+20, "valence_top_at": "zone-boundary point k = (0.5, 0.5, 0)", "distance_to_the_next_valence_band_eV": 0.01}, "ground_state": {"method": "r²SCAN", "program": "dft", "energy_above_hull_meV_per_atom": 54, "magnetic_order": "none"}, "run_times": {"this_property": ["r²SCAN single point with band energies, 2 runs (8 atoms, 75 k-points): 5 s (bands at 67 k-points) and 23 s (bands at 154 k-points) on 4 vCPUs.", "r²SCAN single point with band energies, 3 runs (8 atoms, 75 k-points): from 5 s to 15 s (both of those: bands at 320 k-points) on 16 vCPUs, summing to 32 s.", "BoltzTraP2, band interpolation and Boltzmann transport (8 atoms, 4 bands, 476 irreducible k-points): 6 s on 4 vCPUs (AMD EPYC).", "Together these used 11 vCPU-minutes."]}}